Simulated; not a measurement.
{"formula": "Sr2GaSbO6", "space_group": "Fm-3m", "property": "point defect", "of": {"defect": "Ga vacancy"}, "method": {"name": "r²SCAN supercell at one k-point, searched from several starting structures in PBEsol, corrected for its size, and set against HSE06's band edges", "program": "VASP 6.6.1, with our DFT code for the band edges and the permittivity, and pydefect 0.10.1 for the correction"}, "notes": ["Charges from +1 to −3 were calculated, in a supercell of 60 atoms whose images lie 9.6 Å apart. There, at one mean-value k-point, away from Γ, VASP relaxed eight defect structures with PBEsol, and then, with r²SCAN, the best at each charge that the defect held. A relaxation stops, often at its first step in the second functional, once it is predicted to gain under 4 meV more in the first or 8 meV in the second, and that gain is counted. One that runs out of steps may have up to 50 meV left. The size correction (after Kumagai and Oba) uses a static permittivity of 22.", "Only the nearest neighbours are listed, so longer bonds may be left out.", "The remaining notes are on the crystal's structure and ground state.", "A real form can lie above another if it is made at high pressure or temperature. DFT can also misrank two forms, as r²SCAN puts rutile above anatase, and hcp Co above bcc.", "The gap in r²SCAN is typically 20 to 30% too narrow, by our tests."], "caution": "Some of these results are doubtful; see the notes after them.", "values": {"stable_charges": null, "transition_levels": null, "formation_energy_with_fermi_level_at_valence_band_top_eV": null, "formation_energy_with_fermi_level_in_mid_gap_eV": null}, "structure": {"cell": {"a": 7.875}, "sites": [["Sr", "8c", 0.25, 0.25, 0.25], ["Ga", "4a", 0, 0, 0], ["Sb", "4b", 0.5, 0.5, 0.5], ["O", "24e", 0.2501, 0, 0]], "relaxed_in": "r²SCAN", "starting_structure": "a calculated one from the Materials Project"}, "ground_state": {"method": "r²SCAN", "program": "our DFT code", "energy_above_hull_meV_per_atom": 6, "magnetic_order": "none"}, "notes_on_the_results": {"notes": ["The band edges are HSE06's, by our DFT code, 3.0 eV apart. Aligned by the mean electrostatic potential, HSE06's valence-band top lies 0.83 eV below r²SCAN's, and its conduction-band bottom 0.26 eV above r²SCAN's, whose gap is 1.86 eV with the supercell's settings. These values leave out spin–orbit coupling, which hardly changes the ground state's gap. Unless it is said below, a deep level stays put while those edges move, so its depth changes by that edge's shift.", "The defect's levels aren't settled, since at a charge of 0, −1 and −3 the whole cell rearranged. Started from the same rearrangement, the perfect supercell falls by 0.95 eV in PBEsol, so at the search's rough settings the crystal itself isn't stable.", "The study goes on without counting those runs of the defect, so none of the numbers below is settled. That leaves no calculated state at a charge of 0, −1 and −3, though one there may be stable. It may lie far lower, so any formation energy below may be far too high, and any charge beyond those that were calculated is a guess. Started from the distortion around one of the defect's states, the perfect supercell falls by 0.86 eV in PBEsol, and each state's energy may hold a gain of that kind. As the Fermi level rises through the gap, the defect's charge goes from +1 to 0. (+1/0) isn't settled: at a charge of 0, a state that holds its electron may be missing. It isn't known whether the defect can turn negative.", "At a charge of +1, one O atom nearby moves 1.7 Å, and then has 2 O at 1.47 Å.", "Formation energy, not settled: 5.72 eV with the Fermi level in mid-gap (4.25 eV at the valence-band top and 7.19 eV or less at the conduction-band bottom), under the conditions of growth that favour the defect most, with a chemical potential, counted from the element at 0 K, of −3.97 eV for Ga, in equilibrium with O₂ gas at 1000 K and 1 bar, solid Sr₆Sb₂O₁₁ (structure by analogy) and solid Sr₂Sb₂O₇ from the Materials Project. Under the conditions that favour it least, it costs 2.23 eV more.", "At a charge of 0, −1 and −3 at least one starting structure didn't settle, or rearranged the whole cell, and is left out. At a charge of −1 or above, the vacancy's holes can bond the anions around it in many ways. So further starting structures brought those anions together, or moved one towards the empty site. The most promising new structures, if any, were also relaxed in r²SCAN, and count where it finds them clearly lower. A still lower one isn't ruled out. Not every starting structure settled in the search for a distortion that traps an electron at a charge of +1, so a lower state at a charge of 0 may have been missed.", "These further numbers aren't settled. States at a charge of 0, −1 and −3 aren't counted, since the whole cell rearranged. If they are counted, then by r²SCAN's own states, at +1, 0, −1 and −3, (+1/0) lies 0.98 eV above the valence-band top, (0/−3) lies 1.03 eV above the valence-band top and the uncounted state at a charge of −1 misses being stable by 0.63 eV. A rearranged cell's energy may include the 0.95 eV that the perfect supercell gains too. The formation energy in mid-gap is then 3.90 eV, under the conditions of growth that favour the defect most. At a charge of 0 the search for a trapped electron found one that is bound by 1.43 eV, but its level reached the gap's other edge, where this method can't follow it. The distortion that traps the electron costs 1.20 eV, so that its light would peak at 0.33 eV.", "The remaining notes are on the crystal's structure and ground state.", "The crystal lies 6 meV per atom above another structure of this formula, one from the Materials Project in space group I4/m."], "on_the_method": {"known_error": "This sort of defect wasn't checked systematically, but donors' levels deeper than 0.1 eV were 0.4 eV from measured ones on average, and anion vacancies' 0.6 eV; formation energies were 0.5 eV off for Schottky and Frenkel pairs, nearly all in halides, and a like calculation of neutral oxygen vacancies was 0.8 eV off."}}, "run_times": {"this_property": ["Our DFT code, HSE06 single point (10 atoms, 4×4×4 k-mesh): 8 s on 16 vCPUs (AMD EPYC).", "Our DFT code, r²SCAN single point with band energies (10 atoms, 6×6×6 k-mesh, bands at 4 k-points): 8 s on 4 vCPUs (AMD EPYC).", "Our DFT code, r²SCAN DFPT Γ-point phonons, permittivity and Born charges with their ground state (10 atoms, 5×5×5 k-mesh, further k-points of its own for the field's response): 19 s on 16 vCPUs (AMD EPYC).", "pydefect, finite-size charge corrections, 13 runs: 1 to 2 s each on 4 vCPUs, summing to 25 s.", "Its runs, timed or not, include those on the perfect crystal, and any on an element, but not those behind its hull of competing phases."]}}